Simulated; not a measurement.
{"formula": "CeMgPt", "space_group": "P-62m", "property": "optical response and colour of a metal", "method": {"name": "r²SCAN", "program": "dft", "known_error": "In our tests on 21 metals, its reflectance near 633 nm missed the measured one by 4 percentage points in the median, but by 19 to 28 in copper, TiN and AuAl₂, and in an earlier test by 38 in VN."}, "notes": ["The spectrum is that of independent particles, without local fields or spin–orbit coupling. The free electrons' damping isn't calculated, but taken as 0.1 eV. The transitions between bands are smeared by 0.1 eV, and their lifetimes, which would smooth peaks and dips, are left out.", "A reflectance is a flat surface's at normal incidence, and the colour is that of its mirror reflection in daylight. They and ε are means over polarisations. The film is free-standing and has that mean ε, and the sunlight is AM1.5G. The sphere is far smaller than the wavelength, and a value for a range is a mean over photon energy. The dip is the lowest clear local minimum from 390 to 750 nm, and its place is only rough.", "These are the figures of the magnetic order that is given, and can change much with that order. The plasma energy and colour can be far off if the moments are false. Correlation, which makes the electrons of a narrow f band heavier, is left out, so the real plasma energies are probably lower. r²SCAN misplaces the f levels of Ce, so the transitions from or to them are unreliable.", "The lowest plasmon is taken as the first energy at which ε₁ rises through zero with an ε₂ under 2, or under 5 if that zero is sharp. The strongest peak of energy loss can lie far higher. Over 8 eV ε₁ often grazes zero, so the plasmon can be many eV wide, and another zero could have counted. Its energy hasn't been tested against measurement.", "The remaining notes are on the crystal's structure and ground state.", "r²SCAN leaves the 4f electron of trivalent Ce at the Fermi level, which can make an insulator a metal. A partly filled 4f shell has several states in r²SCAN, and a calculation can end in one that is up to 0.1 eV per atom above the lowest.", "r²SCAN can give a metal moments that are too large, or that the real one lacks, and can choose the wrong order."], "caution": "The crystal's structure or ground state is in some doubt; see the notes after the results.", "values": {"unscreened_plasma_energy_of_free_electrons_eV": 2.91, "least_unscreened_plasma_energy_over_polarisations_eV": 2.59, "polarisation_of_plasmon_and_onset": "along c", "lowest_plasmon_eV": 11.11, "interband_onset_eV": null, "reflectance_percent": {"450 nm": 44, "550 nm": 53, "633 nm": 59, "650 nm": 59}, "permittivity_at_633_nm": {"ε1": -5.9, "ε2": 18}, "dip_in_reflectance": {"wavelength_nm": 400, "reflectance_percent": 36}, "interband_ε2": {"0.5 eV": 84, "0.75 eV": 43, "1 eV": 36, "1.25 eV": 27, "1.5 eV": 20, "2 eV": 17, "3 eV": 7.9, "5 eV": 7.8}, "plasmonic_quality_−ε1/ε2_at_633_nm": 0.33, "colour_CIELAB": {"L*": 79, "a*": 1, "b*": 10, "C*": 10}, "sunlight_absorbed_by_an_opaque_piece_percent": 41, "daylight_through_a_10_nm_film_percent": 32, "width_of_hyperbolic_range_eV": 0.0, "absorption_of_a_small_sphere_in_water_um2_per_um3": {"400 to 700 nm": 23, "700 to 1350 nm": 6.0}, "mean_interband_ε2_from_800_to_2500_nm": 38}, "structure": {"cell": {"a": 7.594, "c": 4.099}, "sites": [["Ce", "3f", 0.4158, 0, 0], ["Mg", "3g", 0.7637, 0, 0.5], ["Pt", "1a", 0, 0, 0], ["Pt", "2d", "1/3", "2/3", 0.5]], "relaxed_in": "r²SCAN", "starting_structure": "a measured one from the Crystallography Open Database"}, "ground_state": {"method": "r²SCAN", "program": "dft", "energy_above_hull_meV_per_atom": 0, "magnetic_order": "ferromagnetic", "kind_of_order_is_decided_in_this_method": false}, "notes_on_the_results": {"notes": ["The DFT code found the electrons' ground state again for the spectrum, with its own PAW datasets, at the structure that an earlier build had relaxed. The spectrum's ε₁ includes, at each photon energy, the part from the empty bands above those that are summed, and from the atoms' cores where their datasets allow that.", "The free electrons' plasma energy is 2.91 eV (2.6 across c and 3.5 along c). The plasmon is given for light polarised along c, where the crystal conducts best. That polarisation's ε₁ first rises through zero at 2.85 eV, but with an ε₂ of 8.1 that is too damped to count as a plasmon. The lowest zero that is sharp, or has little loss, is the plasmon at 11.11 eV.", "Up to 8 eV, the mean ε₂ of the transitions between bands has a local peak of 11 at 3.5 eV. For light polarised along c, the ε₂ of the transitions between bands is already over 1 at 0.3 eV, the lowest energy that is looked at, so no onset is given. A clear window, in which it stays under 1 just above the plasmon, is looked for only where the plasmon lies under 5 eV.", "Between 0.5 and 5 eV, a small sphere of it in water absorbs with its most prominent peak at 2.89 eV, where its cross-section for each volume is 33 μm² per μm³ and ε is −1.0 + 8.4i for the polarisation that absorbs most. By 5 eV that cross-section has risen further, to 68. The sphere's plasmon needs ε₁ near −3.5 and a small ε₂.", "From 3.52 eV to 3.78 eV, ε₁ is negative for one polarisation and positive for another, and that is the widest of several such stretches. But to count as hyperbolic it has to be larger in size than ε₂ in both, and no such range is 0.05 eV wide. Within that stretch it comes nearest at 3.64 eV, where ε is −0.71 + 9.7i across c and 1.4 + 13i along c.", "ε₁ only grazes zero at the plasmon of 11.11 eV, so a small change in ε₁ would remove that crossing. At energies just above the plasmon it stays under 0.05, and it turns negative again at 11.79 eV. Its widest positive stretch after that is from 12.10 eV to 21.63 eV.", "The remaining notes are on the crystal's structure and ground state.", "The magnetic order is undecided, since the lowest states are too close to rank with confidence."]}, "run_times": {"this_property": ["r²SCAN single point with independent-particle optics (9 atoms, 448 k-points, 113 empty bands, k·p interpolation between 112 of the k-points, spin-polarised): 2.4 min on 16 vCPUs (Intel Xeon)."]}}